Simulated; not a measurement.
{"formula": "Ca2TaN3", "space_group": "Cmc2_1", "property": "lattice thermal conductivity", "of": {"temperature_K": 300}, "method": {"name": "the phonons' Boltzmann equation with three-phonon, four-phonon and isotope scattering, and wave-like tunnelling between branches, on forces from r²SCAN", "program": "The DFT code, phono3py 4.13 and FourPhonon 1.3, with our own scripts for the force constants", "known_error": "In our test of r²SCAN near 300 K on 44 crystals that are bonded in three dimensions, it lay typically 13% above single crystals' measured values and 50% above polycrystals', and one in ten was off by a factor of 2."}, "notes": ["The conductivity is a mean over directions, for the perfect lattice as it is at 0 K, whether or not that survives to this temperature.", "The force constants were fitted to the forces in 118 randomly displaced supercells, with Born charges found by perturbation theory with r²SCAN.", "The strongest bonds set the cubic forces' share, which says little of a loosely held atom.", "The carriers' medians are weighted by the heat that each mode carries, and that of the free path needn't be the product of the other two. These medians follow whichever modes still carry the heat, so more scattering can raise them.", "Branches are counted from the lowest at each wavevector.", "The phonons' mesh has 770 wavevectors, and a listed mode's share of the heat is that of all its equivalent wavevectors together. The modes nearest Γ also stand for the longer waves that the mesh misses, so their shares, and those of the lowest frequencies, depend on the mesh.", "Tunnelling between branches is in the conductivity, and is left out of the shares of the heat and of the medians.", "The grains' walls are taken to scatter every phonon. The values by axis within one grain include tunnelling.", "The crystal is taken as perfectly ordered, and any mixing of its elements on one kind of site, as in a solid solution, would usually lower the conductivity, and greatly if their masses differ widely.", "An element's sites are numbered in the order in which the structure lists them.", "Wavevectors q are in the reciprocal axes of the conventional cell.", "The values leave out spin–orbit coupling.", "The remaining notes are on the crystal's structure and ground state.", "The gap in r²SCAN is typically 20 to 30% too narrow, by our tests.", "With spin–orbit coupling a gap in r²SCAN is usually too narrow, so it needn't be nearer the real one than the gap without."], "structure": {"cell": {"a": 11.34, "b": 6.696, "c": 5.123}, "sites": [["Ca", "8b", 0.1648, 0.1637, 0], ["Ta", "4a", 0, 0.3408, 0.4668], ["N", "4a", 0, 0.3747, 0.0876], ["N", "8b", 0.1428, 0.1914, 0.5249]], "relaxed_in": "r²SCAN", "starting_structure": "a calculated one from the Alexandria database"}, "values": {"conductivity_W_per_m_K": 15, "conductivity_by_axis_W_per_m_K": {"a": 12, "b": 13, "c": 19}, "isotopically_pure_conductivity_W_per_m_K": 15, "conductivity_in_100_nm_grains_W_per_m_K": 7.8, "conductivity_by_axis_within_one_100_nm_grain_W_per_m_K": {"a": 6.1, "b": 6.4, "c": 11}, "frequency_below_which_heat_is_carried_in_100_nm_grains_cm-1": {"50%": 87, "90%": 214}, "percent_of_heat_by_the_lowest_three_branches_in_100_nm_grains": 60, "lattice_thermal_diffusivity_mm2_per_s": 7.6, "isochoric_heat_capacity_MJ_per_m3_K": 1.97, "heat_carriers": {"median_free_path_nm": 92, "median_speed_km_per_s": 3.3, "median_lifetime_ps": 26, "percent_of_heat_capacity_that_carries_half_the_heat": 1.2}, "frequency_below_which_heat_is_carried_cm-1": {"50%": 59, "90%": 164}, "percent_of_heat_by_frequency_cm-1": {"0 to 25": 12, "25 to 50": 29, "50 to 75": 24, "75 to 100": 13, "100 to 125": 6, "125 to 150": 5, "150 to 175": 3, "175 to 200": 3, "200 to 225": 2, "over 225": 4}, "percent_of_heat_by_branch": {"1": 19, "2": 37, "3": 21, "4": 7, "5": 2, "6": 2, "7 to 36": 11}, "modes_that_carry_the_most_heat": [{"branch": 2, "at": "q = (1/5, 0, 0)", "equivalent_wavevectors": 2, "frequency_cm-1": 22, "speed_km_per_s": 3.6, "lifetime_ps": 340, "percent_of_heat": 2.8}, {"branch": 2, "at": "q = (0, 1/7, 0)", "equivalent_wavevectors": 2, "frequency_cm-1": 27, "speed_km_per_s": 3.8, "lifetime_ps": 220, "percent_of_heat": 2.6}, {"branch": 2, "at": "q = (0, 0, 1/11)", "equivalent_wavevectors": 2, "frequency_cm-1": 23, "speed_km_per_s": 3.9, "lifetime_ps": 270, "percent_of_heat": 2.5}, {"branch": 3, "at": "q = (0, 1/7, 0)", "equivalent_wavevectors": 2, "frequency_cm-1": 41, "speed_km_per_s": 5.7, "lifetime_ps": 94, "percent_of_heat": 2.5}, {"branch": 2, "at": "q = (1/5, 1/7, 0)", "equivalent_wavevectors": 4, "frequency_cm-1": 35, "speed_km_per_s": 3.7, "lifetime_ps": 130, "percent_of_heat": 2.2}, {"branch": 2, "at": "q = (1/5, 1/7, 1/11)", "equivalent_wavevectors": 8, "frequency_cm-1": 33, "speed_km_per_s": 3.2, "lifetime_ps": 94, "percent_of_heat": 2.1}, {"branch": 2, "at": "q = (1/5, 0, 1/11)", "equivalent_wavevectors": 4, "frequency_cm-1": 26, "speed_km_per_s": 3.6, "lifetime_ps": 140, "percent_of_heat": 2.1}, {"branch": 1, "at": "q = (0, 0, 1/11)", "equivalent_wavevectors": 2, "frequency_cm-1": 21, "speed_km_per_s": 3.6, "lifetime_ps": 240, "percent_of_heat": 2.0}], "heat_capacity_weighted_anharmonic_linewidth_percent_of_frequency": 1.3, "cubic_forces_at_classical_thermal_displacements_percent_of_harmonic": 14, "four_phonon_percent_of_heat_carrying_phonons_scattering": 3, "tunnelling_percent_of_conductivity": 1}, "ground_state": {"method": "r²SCAN", "program": "dft", "energy_above_hull_meV_per_atom": 0, "magnetic_order": "none"}, "notes_on_the_results": {"notes": ["The conductivity would be 3% higher without four-phonon scattering, and 2% lower in the relaxation-time approximation.", "Our own correction for the longest sound waves, which phono3py's mesh samples poorly, gives 13% of the conductivity.", "By the fitted force constants, the lowest optical mode at Γ is 143 cm⁻¹, moving the atoms mostly along a, with 82% of its kinetic energy on Ta; and the lowest mode of the waves that double the cell, at the zone-boundary point q = (1, 0, 0), is 48 cm⁻¹, with 52% of its kinetic energy on Ca, 26% on Ta and 23% on N (21% on N2). A mode can be low because its atoms are heavy, so these shares needn't show which atom is held most loosely.", "A separate calculation of its harmonic spectrum, by frozen waves, found no imaginary mode at its own wavevectors."]}, "run_times": {"this_property": ["Drawing of randomly displaced supercells: 1 s on 4 vCPUs (AMD EPYC).", "r²SCAN single point, 98 runs: from 11 s (36 atoms, 4 k-points) to 30 s (60 atoms, 4 k-points) on 4 vCPUs (AMD EPYC), summing to 32 min.", "r²SCAN single point, 24 runs: from 8 s (48 atoms, 2×2×2 k-mesh) to 20 s (60 atoms, 9 k-points) on 16 vCPUs (AMD EPYC), summing to 4.0 min.", "r²SCAN DFPT permittivity and Born charges with their ground state (12 atoms, 48 k-points, further k-points of its own for the field's response): 10 s on 16 vCPUs (AMD EPYC).", "phono3py and FourPhonon, phonon Boltzmann transport with three-phonon scattering and randomly sampled four-phonon processes, after a fit of force constants to given forces (12 atoms, 770 three-phonon q-points): 5.5 min on 16 vCPUs (AMD EPYC).", "Together these used 4.7 vCPU-hours."]}}